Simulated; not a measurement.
{"formula": "Ag3CrI2F6", "space_group": "C2/m", "property": "relaxed structure and formation energy", "method": {"name": "r²SCAN+U (U = 1 eV on Cr)", "program": "dft", "known_error": "On oxides and halides with a U in our tests, it missed measured formation enthalpies by 0.03 eV per atom and volumes by 1% on average. Its competing phases and elements may have used any of our builds. Put on one zero, their energies agreed within 0.13 meV per atom in nine of ten, but about one magnetic run in fifty ended in another state."}, "notes": ["The hull is built from a list of measured and predicted phases of these elements, in the same method. Most of those were relaxed by a learned potential and then loosely by DFT, which in a few left the potential's cell as it was.", "The energies of the metals with a U, and of O₂, F₂ and Cl₂, each have a shift that is fitted to measured formation enthalpies.", "In our tests on fluorides of Cr and Co, the method favoured the metal's higher valence by about 0.2 eV per metal atom, which bears on the energy above the hull.", "A label such as Ag1 counts that element's sites, in the structure's order.", "The formation energy is relative to fcc Ag, Cr's fitted energy, solid I₂ and F₂'s fitted energy.", "Our list of phases has no other structure of this formula, so none was compared.", "r²SCAN+U can choose the wrong magnetic order, or give one to a crystal that really has none."], "caution": "Some of these results are doubtful; see the notes after them.", "values": {"formation_energy_eV_per_atom": -1.568, "energy_above_hull_meV_per_atom": 94, "band_gap_eV": 0.0, "states_at_fermi_level_per_eV_per_atom": 0.13, "unenhanced_sommerfeld_coefficient_mJ_per_K2_per_mol_of_atoms": 0.3, "density_g_per_cm3": 5.46, "volume_Å3_per_atom": 18.83, "magnetic_order": "antiferromagnetic", "kind_of_order_is_decided_in_this_method": true, "net_moment_μB_per_formula_unit": 0.0, "formation_energy_with_spin_orbit_eV_per_atom": -1.568, "band_gap_with_spin_orbit_eV": 0.0, "states_at_fermi_level_with_spin_orbit_per_eV_per_atom": null, "dimensions_of_bonding": 3, "is_polar": false, "nearest_neighbours_Å": {"Cr–F": 1.86, "Ag–F": 2.36, "Ag–I": 2.69}, "neighbours": {"Ag1": "2 I at 2.69 Å and 4 F at 2.76 Å", "Ag2": "4 F (2 at 2.36 and 2 at 2.49 Å), 2 I at 2.75 Å and 2 Ag at 3.18 Å", "Cr": "6 F (2 at 1.86 and 4 at 1.90 Å) [CrF₆ octahedron, angles 86 to 94°]", "I": "3 Ag (1 at 2.69 and 2 at 2.75 Å)", "F1": "1 Cr at 1.86 Å and 2 Ag at 2.49 Å", "F2": "1 Cr at 1.90 Å and 2 Ag at 2.36 and 2.76 Å"}, "shortest_distances_of_other_pairs_Å": {"Ag–Cr": 3.43}, "lowest_mixture_of_other_formulas": [{"formula": "Ag2CrF5", "space_group": "C2/c", "share_of_atoms": 0.444, "formation_energy_eV_per_atom": -2.145, "structure_is_from": "Alexandria"}, {"formula": "AgI", "space_group": "P6_3mc", "share_of_atoms": 0.278, "formation_energy_eV_per_atom": -0.311, "structure_is_from": "the Materials Project"}, {"formula": "IF5", "space_group": "C2/c", "share_of_atoms": 0.167, "formation_energy_eV_per_atom": -1.703, "structure_is_from": "the Materials Project"}, {"formula": "CrF3", "space_group": "R-3c", "share_of_atoms": 0.111, "formation_energy_eV_per_atom": -3.044, "structure_is_from": "the Materials Project"}], "energy_above_that_mixture_meV_per_atom": 94}, "structure": {"cell": {"a": 12.132, "b": 6.369, "c": 5.863, "beta": 94.14}, "sites": [["Ag", "2a", 0, 0, 0], ["Ag", "4f", 0.25, 0.25, 0.5], ["Cr", "2d", 0, 0.5, 0.5], ["I", "4i", 0.2073, 0, 0.8649], ["F", "4i", 0.3713, 0, 0.3071], ["F", "8j", 0.0683, 0.287, 0.3336]], "relaxed_in": "r²SCAN+U (U = 1 eV on Cr)", "before_relaxation": {"source": "a calculated one from the Alexandria database", "space_group": "C2/m", "cell": {"a": 12.672, "b": 6.356, "c": 5.551, "beta": 92.39}, "sites": [["Ag", "2a", 0, 0, 0], ["Ag", "4f", 0.25, 0.25, 0.5], ["Cr", "2d", 0, 0.5, 0.5], ["I", "4i", 0.2078, 0, 0.889], ["F", "4i", 0.3717, 0, 0.301], ["F", "8j", 0.0674, 0.2787, 0.314]]}}, "notes_on_the_results": {"notes": ["DFT reaches this structure both by itself and after a learned potential has taken the relaxation's first steps. No distortion of lower symmetry was looked for, except any that an order of spins or orbitals brings, so the crystal may be unstable against one.", "The values with spin–orbit coupling rest on a further run, with no atom moved and the spins started along c. All the others leave it out. The states vary steeply with energy near the Fermi level, so their average can be far from the density at that level itself.", "The states at the Fermi level are averaged over about 0.1 eV. Its bands overlap so little that this average may be what gives it most of them, so they and the Sommerfeld coefficient are only rough.", "Through its 2 I and 4 F, Ag1 shares corners with 8 Ag (Ag–F/I–Ag 117 to 118°) and 4 Cr. Through its 2 I and 4 F, Ag2 shares edges with 2 Ag and 2 Cr, and corners with 4 Ag (Ag–F/I–Ag 117 to 118°). Through its 6 F, Cr shares edges with 4 Ag, and corners with 4 Ag.", "Occupations of the d shells' natural orbitals, out of 1 for each spin, with U = 1 eV on Cr: Cr, majority 0.97, 0.86, 0.85, 0.29, 0.27 and minority 0.23, 0.22, 0.11, 0.10 × 2.", "The electrons with a U may settle in several states, and this is the lowest that a search found in this cell.", "It has no gap, as the valence and conduction bands overlap, by at least 0.05 eV.", "With spin–orbit coupling any gap is at most 0.02 eV.", "The crystal comes out as a metal with its U, which suits insulators: a U favours moments, and an order of charges or orbitals that would open a gap can be missed."]}, "run_times": {"relaxation_and_ground_state": ["The learned potential PET-OMat, first guess at the structure, which DFT may not use (12 atoms): 11 s on 4 vCPUs (AMD EPYC).", "r²SCAN+U single point, 11 runs: from 16 s (12 atoms, 48 k-points, spin-polarised) to 47 s (24 atoms, 18 k-points, spin-polarised, light settings) on 4 vCPUs (Intel Xeon), summing to 5.5 min.", "r²SCAN+U single point, 18 runs (spin-polarised): from 9 s (12 atoms, 135 k-points, light settings) to 73 s (24 atoms, 200 k-points) on 16 vCPUs (Intel Xeon), summing to 8.6 min.", "r²SCAN+U search for the lowest filling of the orbitals, 3 runs (spin-polarised, light settings): from 14 s (12 atoms, 15 k-points) to 46 s (24 atoms, 9 k-points) on 4 vCPUs (Intel Xeon), summing to 77 s.", "r²SCAN+U relaxation, 3 runs (spin-polarised): from 14 s (12 atoms, 70 k-points, 5 steps) to 3.4 min (24 atoms, 200 k-points, 6 steps) on 16 vCPUs (Intel Xeon), summing to 4.9 min.", "r²SCAN+U single point with band energies, 3 runs (24 atoms, 200 k-points, spin-polarised): from 83 s (bands at 35 k-points) to 3.0 min (bands at 171 k-points) on 16 vCPUs (Intel Xeon), summing to 6.0 min.", "r²SCAN+U single point with density of states (24 atoms, 50 k-points, 400-point k-mesh for the density of states, spin-polarised): 2.1 min on 16 vCPUs (Intel Xeon).", "r²SCAN+U+SOC single point with density of states (24 atoms, 50 k-points, 400-point k-mesh for the density of states): 21 min on 32 vCPUs (Intel Xeon).", "r²SCAN+U+SOC single point with band energies (24 atoms, 50 k-points, bands at 13 k-points): 3.4 min on 16 vCPUs (Intel Xeon).", "Together these used 18 vCPU-hours."]}}